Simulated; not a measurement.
{"formula": "SrYBS4", "space_group": "P2_1/m", "property": "elastic stiffness", "method": {"name": "r²SCAN, from the stresses under small strains with the atoms relaxed, at 0 K", "program": "dft", "known_error": "In our tests of r²SCAN on semiconductors and insulators without moments, the bulk modulus was typically 6% from the measured one (167 crystals), and the shear modulus 4%, mostly too high (57)."}, "notes": ["The remaining notes are on the crystal's structure and ground state.", "The gap in r²SCAN is typically 20 to 30% too narrow, by our tests."], "caution": "Some of these results are doubtful; see the notes after them.", "values": {"bulk_modulus_GPa": null, "shear_modulus_GPa": null, "young_modulus_GPa": null, "poisson_ratio": null, "elastically_stable": null, "elastic_constants_GPa": null, "density_g_per_cm3": 3.57}, "structure": {"cell": {"a": 6.156, "b": 6.296, "c": 7.953, "beta": 107.51}, "sites": [["Sr", "2e", 0.2202, 0.25, 0.429], ["Y", "2e", 0.2707, 0.25, 0.947], ["B", "2e", 0.717, 0.25, 0.8107], ["S", "2e", 0.8935, 0.25, 0.0597], ["S", "2e", 0.906, 0.25, 0.651], ["S", "4f", 0.4839, 0.509, 0.2355]], "relaxed_in": "r²SCAN", "starting_structure": "a calculated one from the Alexandria database"}, "ground_state": {"method": "r²SCAN", "program": "dft", "energy_above_hull_meV_per_atom": 35, "magnetic_order": "none"}, "notes_on_the_results": {"notes": ["Two cells with opposite strains lie on average 0.04 meV per atom lower than they would if their stress were linear in the strain, so the stresses give no reliable elastic constants. That happens where the structure is a shallow saddle at 0 K, so that a small strain of either sign tips its atoms off their places.", "A linear fit to the stresses all the same gives, in GPa, C₁₁ = 106, C₁₂ = 33.9, C₁₃ = 36.4, C₂₂ = 95.3, C₂₃ = 27.6, C₃₃ = 108, C₄₄ = 28.9, C₅₅ = 39.2, C₆₆ = −6.9, C₁₅ = −23.0, C₂₅ = 1.7, C₃₅ = −1.4, C₄₆ = −4.7 (atoms relaxed under strains of about 1%, x along a and y in the plane of a and b). By those the crystal would be mechanically unstable, but such a fit can't show that it is. These numbers may be far off, and don't count as results."]}, "run_times": {"this_property": ["r²SCAN relaxation in a fixed cell for the elastic constants, 9 runs (14 atoms, 72 k-points): from 12 s to 28 s (both of those: 5 steps) on 16 vCPUs (AMD EPYC), summing to 2.4 min."]}}